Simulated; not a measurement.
{"formula": "GaAlSb2", "space_group": "P-4m2", "property": "a dopant's or impurity's charge states, levels and formation energy", "of": {"defect": "interstitial Mg"}, "series": ["Guests between the atoms in GaAlSb2 (P-4m2)", "Mg between the atoms in different crystals"], "results": {"r²SCAN+rVV10": {"method": {"name": "r²SCAN+rVV10 supercell at one k-point, searched from several starting structures in PBEsol, corrected for its size, and set against HSE06's band edges, with the energies of the states that are stable or nearly so from a larger supercell of 96 atoms at four k-points", "program": "VASP 6.6.1 for the supercells and the alignment of the band edges, and our DFT code for the host's permittivities, gap in HSE06 and competing phases, with our own scripts for the search, the relaxations and the size correction", "known_error": "As it's run here, against 10 measured levels of interstitials (all in Si or Ge), this method was 0.08 eV off on average, or 7% of the gap (18% at worst), where guessing mid-gap is 27% off. Any that it didn't find in the gap (2) count as at its edge. That passed our mark. The tests of the method as it's run here weren't blind: the calculation, and our rules for which values count, were refined after results on those cases had been seen, though nothing was fitted to them. Formation energies were checked only for 8 interstitial 3d metals in Si, and were 0.43 eV (16%) from measured ones on average, and mostly too low.", "formation_energies": "They are VASP's, all shifted by under 0.01 eV, which is our DFT code's difference from it on single points at a charge of 0, each with its own elements. That is because VASP's PAW files here are lighter."}, "values": {"host_band_gap_in_HSE06_eV": 1.09, "stable_charges": [2, 0], "further_charges_may_be_stable": true, "transition_levels": [{"charges": "+2/0", "above_valence_band_eV": 0.53, "below_conduction_band_eV": 0.56}], "formation_energy_with_fermi_level_at_valence_band_top_eV": {"+2": 0.46, "+1": 1.3, "0": 1.52}, "formation_energy_with_fermi_level_in_mid_gap_eV": 1.52, "growth_for_these_energies": {"favours_the_defect": "most", "chemical_potentials_from_elements_at_0_K_eV": {"Mg": -0.54}, "in_equilibrium_with": ["elemental Ga", "solid GaSb from the Materials Project", "solid Mg₃Sb₂ from the Materials Project"]}}, "bader_charges": {"method": "Bader's partition of r²SCAN+rVV10's density in our DFT code, on VASP's structures and spins, in units of e. They are usually much smaller than formal charges.", "by_the_cell's_charge": {"+2": {"guest": 1.63, "nearest_neighbours": [{"element": "Ga", "count": 2, "mean_charge": 0.24, "in_the_perfect_crystal": 0.4}, {"element": "Al", "count": 2, "mean_charge": 1.72, "in_the_perfect_crystal": 1.84}, {"element": "Sb", "count": 6, "mean_charge": -1.19, "in_the_perfect_crystal": -1.12}]}, "0": {"guest": 1.54, "nearest_neighbours": [{"element": "Ga", "count": 1, "mean_charge": 0.07, "in_the_perfect_crystal": 0.4}, {"element": "Sb", "count": 4, "mean_charge": -1.46, "in_the_perfect_crystal": -1.12}]}}}, "second_code": {"method": "Our DFT code repeated the stable states in r²SCAN+rVV10 as single points on VASP's structures and spins, with its own PAW files and its own energies of the elements. It then searched each for a lower electronic state, with the spin free and the atoms held. The structures, the band edges, any change in a larger supercell and any hydrogen-like estimate are taken from the first calculation, so those aren't checked.", "levels_above_valence_band": {"(+2/0)": {"VASP_eV": 0.53, "dft_eV": 0.55}}, "formation_energy_from_the_elements_in_mid_gap": {"VASP_eV": 0.98, "dft_eV": 0.98, "difference_as_percent": 0.0}, "search_by_charge": {"+2": "It found no state more than 0.05 eV lower.", "0": "It found no state more than 0.05 eV lower."}}}, "HSE06": {"method": {"name": "HSE06 supercell at one k-point, with the atoms relaxed from where r²SCAN+rVV10 left them after a search in PBEsol, and corrected for its size, with r²SCAN+rVV10's changes of energy in a larger supercell of 96 atoms at four k-points", "program": "Our DFT code, after the semilocal runs in VASP 6.6.1, with our own scripts for the search, the relaxations and the size correction", "known_error": "As it's run here, against 9 measured levels of interstitials (all in Si or Ge), this method was 0.13 eV off on average, or 12% of the gap (28% at worst), where guessing mid-gap is 26% off. Any that it didn't find in the gap (2) count as at its edge. That missed our pass mark, since it lacked over a fifth of the levels. It gave no value for 1 more. The tests of the method as it's run here weren't blind: the calculation, and our rules for which values count, were refined after results on those cases had been seen, though nothing was fitted to them."}, "values": {"host_band_gap_eV": 1.09, "stable_charges": [2, 0], "further_charges_may_be_stable": true, "transition_levels": [{"charges": "+2/0", "above_valence_band_eV": 0.5, "below_conduction_band_eV": 0.6}]}}, "DD-RSH-CAM": {"method": {"name": "DD-RSH-CAM supercell at one k-point, with the atoms relaxed from where r²SCAN+rVV10 left them after a search in PBEsol, and corrected for its size, with r²SCAN+rVV10's changes of energy in a larger supercell of 96 atoms at four k-points", "program": "Our DFT code, after the semilocal runs in VASP 6.6.1, with our own scripts for the search, the relaxations and the size correction", "known_error": "As it's run here, against 9 measured levels of interstitials (all in Si or Ge), this method was 0.23 eV off on average, or 20% of the gap (54% at worst), and mostly too high, where guessing mid-gap is 26% off. Any that it didn't find in the gap (2) count as at its edge. That missed our pass mark, since it lacked over a fifth of the levels. It gave no value for 1 more. The tests of the method as it's run here weren't blind: the calculation, and our rules for which values count, were refined after results on those cases had been seen, though nothing was fitted to them."}, "values": {"host_band_gap_eV": 1.16, "stable_charges": [2, 0], "further_charges_may_be_stable": true, "transition_levels": [{"charges": "+2/0", "above_valence_band_eV": 0.52, "below_conduction_band_eV": 0.64}]}}}, "formation_energy_from_the_elements_in_mid_gap": {"about": "The guest comes from its element at 0 K, and any atom that it replaces returns to its own, so no compound limits their chemical potentials. The Fermi level is in the middle of HSE06's gap, and each method has its own lowest charge there. The elements have r²SCAN's structures and magnetic orders in each method, but for weak moments and moves worth under 0.05 eV, and any change that r²SCAN found in a larger supercell is added in each. Unless it's noted otherwise, the r²SCAN and rev-vdW-DF2 values are VASP's, shifted by our DFT code's difference from it on single points in r²SCAN. The HSE06 value comes from the same code and supercells as its levels, with no dispersion forces. The rev-vdW-DF2 value comes from single points in VASP on r²SCAN's structures and spins, at each charge within 0.5 eV of the lowest in r²SCAN. HSE06's and rev-vdW-DF2's formation energies haven't been checked against measurements.", "r²SCAN+rVV10": {"program": "VASP, shifted towards our DFT code", "charge": 0, "energy_eV": 0.98}, "HSE06": {"program": "our DFT code", "charge": 0, "energy_eV": 1.06, "by_charge_with_fermi_level_at_valence_band_top_eV": {"+2": 0.07, "0": 1.06}}, "rev-vdW-DF2": {"program": "VASP, shifted towards our DFT code", "charge": 0, "energy_eV": 0.82}, "agreement": {"on_the_sign": "they agree", "spread_eV": 0.24, "spread_as_percent_of_the_mean_size": 25}}, "explaining_quantities": {"about": "These are for the first supercell, and the charges that came out stable, except those whose energy is only an estimate. Each functional relaxes from the last one's structure, and stops once it's predicted to gain under 8 meV more (16 in r²SCAN, after its first step), so distances may be a few hundredths of an Å off its own minimum, or still the last one's. One k-point can split bonds that should be equal, by as much as 6% for a soft centre in a narrow gap, and so a splitting of that size doesn't show a real distortion. A guest's move off its site may be false too. Orbitals are Kohn–Sham ones at the supercell's one k-point, which misses the band edges, and count from that functional's own valence-band top with no correction for the cell's charge, so they aren't transition levels. The nearest atoms needn't all be bonded.", "host_band_edges_on_r²SCAN+rVV10's_structure_with_the_mean_potentials_aligned": {"r²SCAN+rVV10": {"valence_band_top_eV": 0.0, "conduction_band_bottom_eV": 0.73}, "HSE06": {"valence_band_top_eV": -0.23, "conduction_band_bottom_eV": 0.86}}, "host_static_permittivity_in_r²SCAN_principal_values": [13.6, 13.6, 13.6], "r²SCAN+rVV10": {"moments_and_shares": "within VASP's atomic spheres", "by_charge": {"+2": {"no_atom_moved_in_this_functional": true, "nearest_atoms_Å": {"Ga": [2.79, 2.8], "Al": [2.85, 2.86], "Sb": [3.05, 3.06, 3.06, 3.07, 3.07, 3.13]}, "largest_move_of_a_host_atom_Å": 0.18, "the_cell's_moment_μB": 0, "highest_filled_orbital": {"eV": -0.26, "percent_on_the_guest": 0}, "lowest_empty_orbital": {"eV": 0.96, "percent_on_the_guest": 16}}, "0": {"no_atom_moved_in_this_functional": true, "nearest_atoms_Å": {"Sb": [2.68, 2.83, 2.83, 2.85], "Ga": [2.77]}, "largest_move_of_a_host_atom_Å": 2.54, "the_cell's_moment_μB": 0, "highest_filled_orbital": {"eV": -0.17, "percent_on_the_guest": 0}, "lowest_empty_orbital": {"eV": 1.36, "percent_on_the_guest": 1}}}}, "HSE06": {"moments_and_shares": "Hirshfeld's and Voronoi's, in our DFT code", "by_charge": {"+2": {"no_atom_moved_in_this_functional": true, "nearest_atoms_Å": {"Ga": [2.79, 2.8], "Al": [2.86, 2.86], "Sb": [3.05, 3.05, 3.06, 3.07, 3.08, 3.13]}, "largest_move_of_a_host_atom_Å": 0.18, "the_cell's_moment_μB": 0, "highest_filled_orbital": {"eV": -0.29, "percent_on_the_guest": 1}, "lowest_empty_orbital": {"eV": 1.26, "percent_on_the_guest": 19}}, "0": {"nearest_atoms_Å": {"Sb": [2.67, 2.83, 2.84, 2.85], "Ga": [2.77]}, "largest_move_of_a_host_atom_Å": 2.53, "the_cell's_moment_μB": 0, "highest_filled_orbital": {"eV": -0.2, "percent_on_the_guest": 1}, "lowest_empty_orbital": {"eV": 1.73, "percent_on_the_guest": 2}}}}, "DD-RSH-CAM": {"moments_and_shares": "Hirshfeld's and Voronoi's, in our DFT code", "by_charge": {"+2": {"nearest_atoms_Å": {"Ga": [2.79, 2.8], "Al": [2.85, 2.85], "Sb": [3.05, 3.05, 3.06, 3.06, 3.07, 3.12]}, "largest_move_of_a_host_atom_Å": 0.18, "the_cell's_moment_μB": 0, "highest_filled_orbital": {"eV": -0.28, "percent_on_the_guest": 1}, "lowest_empty_orbital": {"eV": 1.25, "percent_on_the_guest": 19}}, "0": {"nearest_atoms_Å": {"Sb": [2.67, 2.83, 2.83, 2.84], "Ga": [2.77]}, "largest_move_of_a_host_atom_Å": 2.53, "the_cell's_moment_μB": 0, "highest_filled_orbital": {"eV": -0.19, "percent_on_the_guest": 1}, "lowest_empty_orbital": {"eV": 1.74, "percent_on_the_guest": 1}}}}}, "structure": {"host": {"relaxed_in": "r²SCAN+rVV10", "relaxed_by": "our DFT code", "cell": {"a": 4.338, "c": 6.129}, "sites": [["Ga", "1a", 0, 0, 0], ["Al", "1c", 0.5, 0.5, 0.5], ["Sb", "2g", 0, 0.5, 0.2487]], "starting_structure": "an ordered model of a disordered alloy, made by putting other elements into a structure from the Materials Project or the Crystallography Open Database and relaxing it with the learned potential PET-OMat"}, "defect_in_r²SCAN+rVV10": {"supercell_vectors_Å": [[-4.338, -8.677, -6.129], [4.338, -8.677, 6.129], [-8.677, 4.338, 6.129]], "the_16_nearest_atoms_from_the_guest_by_charge_Å": {"+2": [["Ga", 2.28, 0.0, -1.6], ["Ga", -2.31, 0.01, -1.57], ["Al", -0.01, -2.29, 1.71], ["Al", 0.0, 2.3, 1.7], ["Sb", -0.02, 0.0, -3.05], ["Sb", 2.14, -2.18, 0.04], ["Sb", 2.15, 2.18, 0.03], ["Sb", -2.18, -2.15, 0.07], ["Sb", -2.17, 2.18, 0.06], ["Sb", -0.02, 0.01, 3.13], ["Al", -0.02, -2.2, -4.54], ["Ga", -2.14, -4.34, -1.45], ["Al", -0.02, 2.2, -4.56], ["Ga", 2.12, -4.36, -1.48], ["Ga", -2.15, 4.36, -1.46], ["Ga", 2.12, 4.37, -1.5]], "0": [["Sb", -2.2, 0.03, -1.54], ["Ga", 2.28, 0.03, 1.58], ["Sb", 0.2, -2.22, 1.74], ["Sb", 0.2, 2.25, 1.71], ["Sb", 2.47, 0.07, -1.41], ["Al", -2.06, -2.14, -2.99], ["Ga", -4.22, 0.04, 0.13], ["Al", -2.07, 2.2, -2.97], ["Ga", 0.2, -4.3, 0.15], ["Al", 2.38, -2.13, -2.91], ["Ga", 0.15, 4.35, 0.14], ["Al", -1.97, 2.19, 3.22], ["Al", 2.36, 2.24, -2.91], ["Al", -1.97, -2.15, 3.25], ["Al", 2.36, -2.23, 3.29], ["Al", 2.34, 2.3, 3.3]]}}}, "notes": {"on all the methods": ["Charges from +2 to 0 were calculated, in a supercell of 48 atoms whose images lie 11.5 Å apart. There, at one mean-value k-point, away from Γ, VASP relaxed 98 defect structures with PBEsol, and then, with r²SCAN+rVV10, the best at each charge that the defect held. A relaxation stops, often at its first step in the second functional, once it is predicted to gain under 4 meV more in the first or 8 meV in the second (16 after its first step), and that gain is counted. One that runs out of steps may have up to 50 meV left. The size correction (after Kumagai and Oba) uses a static permittivity of 13.6. Of the structures in PBEsol, 72 began from random places, at charges of +2, +1 and 0. An earlier best structure at each such charge was also relaxed further in PBEsol, towards a tolerance of 0.2 meV. Where PBEsol left other forms near the best there, the lowest few were relaxed in r²SCAN+rVV10 too. Last, four in PBEsol began from the best structure of a nearby charge. That stage, with its finds carried to nearby charges, lowered the first supercell's own state by 1.27 eV at 0.", "No run was made at a negative charge, since the search stops where PBEsol shows no level of the defect's own for more electrons, so such a state isn't ruled out.", "Only its likeliest places and some random ones were calculated, so a lower one may have been missed.", "A guest that takes a host atom's site, and leaves that atom between the others, can count as this defect too, but the search often misses such forms. The values aren't compared with those of the two as separate defects, which may cost less.", "At a charge of 0 it has in effect taken one Ga's site in the first supercell, so the atom without a site is the host's.", "Only the nearest neighbours are listed, so longer bonds may be left out.", "Every value leaves out spin–orbit coupling, which in r²SCAN+rVV10 narrows the host's gap by 0.21 eV (28%).", "The host was relaxed with its symmetry kept. On a coarser k-mesh that both codes took, VASP's gap with the supercell's PAW files differs from our DFT code's in HSE06 by +0.032 eV (+2.9%), and in DD-RSH-CAM by +0.132 eV (+11.2%). The conduction-band bottom is set by our DFT code's gap, so depths below it from VASP's cells would change by as much against VASP's own.", "DD-RSH-CAM's share of exact exchange comes from the electronic permittivity in r²SCAN, and wasn't made self-consistent. Fitted to the screening in the random-phase approximation on r²SCAN's bands, its inverse range is 1.15 Å⁻¹.", "The search can still miss a lower structure. In 91 settled defects of a random sample, twelve further random starting structures at each charge that they held lowered the least energy at some Fermi level by over 0.1 eV in 11, in r²SCAN's first supercell. The median of those falls was 0.4 eV (17% of the gap), and the largest 1.9 eV. Counting unstable charges too, 27 of 424 states fell by over 0.1 eV. This record's search had one more round than was tested there, and how often that still misses a structure wasn't measured.", "To scale any error here, 0.1 eV is 9.1% of this crystal's gap in HSE06. The tests and other runs of ours that the methods' notes cite mostly used earlier builds of the programs."], "on r²SCAN+rVV10": ["Aligned by the mean electrostatic potential, HSE06's valence-band top lies 0.23 eV below r²SCAN+rVV10's, and its conduction-band bottom 0.13 eV above r²SCAN+rVV10's, whose gap is 0.73 eV with the supercell's settings. Unless it is said below, a deep level stays put while those edges move, so its depth changes by that edge's shift.", "With r²SCAN+rVV10, VASP also relaxed the states that are stable or nearly so in a larger supercell, of 96 atoms whose images lie 15.0 Å apart, and corrected them likewise. That changed their energies by −0.02 eV at +2, −0.14 eV at +1 and +0.04 eV at 0. In that cell they and the perfect crystal were last relaxed with four k-points in place of one, which by itself changed their energies by up to 0.01 eV, except that a state with a trapped or a widely spread carrier kept one, and takes that change from a state without it. The results include those changes, while the structures and the relaxation that follows a capture are the first cell's. Any other charge takes the change of the nearest one that was repeated. Counting from the valence-band top, the first cell alone gave (+2/0) at 0.50 eV.", "The level (+2/0) takes more than one electron at once (negative U), and there the charge +1 lies 0.32 eV higher.", "At a charge of +2, it has 2 Ga at 2.79 Å, 2 Al at 2.86 Å and 6 Sb at 3.05 to 3.13 Å. At a charge of 0, it has 4 Sb at 2.68 to 2.85 Å and 1 Ga at 2.77 Å, and one Ga atom has moved 2.5 Å away from it.", "These energies put the crystal 4 meV per atom above its competing phases of other formulas, which is within the functional's error, so it is taken as level with them, which narrows the chemical potentials' range or fixes them. From its element at 0 K, whatever else that would form, it costs 0.54 eV less.", "The following capture's numbers are only for information, and aren't settled, since a carrier has a wide orbital, which so small a cell confines. At a charge of +1 the defect can capture a hole from the valence-band top, which frees 0.85 eV. The atoms then move, by 1.9 amu^½ Å in mass-weighted distance. Any error in HSE06's gap passes into these energies. This capture is at the level (+2/+1), 0.85 eV above the valence-band top and 0.24 eV below the conduction-band bottom. That isn't among the levels above, since the state at a charge of +1 misses being stable by 0.32 eV where it comes nearest. In that state, with one unpaired electron and 42% of the atoms' spin on one Mg, one Ga and one Sb, it has 2 Ga at 2.82 Å, 2 Al at 2.86 Å and 6 Sb at 3.00 to 3.15 Å.", "The chemical potentials rest on energies at 0 K in r²SCAN+rVV10, by our DFT code, of the elements, the host and any competing phases, each relaxed within its symmetry and searched for lower magnetic states in small cells. Those phases were picked from lists of known and predicted crystals by earlier calculations and learned potentials' estimates, so one may have been missed. Unmeasured cells that seem to be only the host with a little of the guest weren't counted."], "on HSE06": ["Our DFT code then relaxed the perfect cell and three of the defect's structures in HSE06, on the same lattice but without dispersion forces. The perfect cell's atoms moved by up to 0.01 Å, which gained 0.00 eV, and the defect's structures were given the same moves beforehand. The valence-band top and the gap of 1.09 eV are HSE06's by our DFT code for the crystal's own cell, whose atoms were relaxed likewise, but on a k-mesh and with its symmetry kept. That hardly changed the gap.", "At each structure's end our DFT code searched for a lower electronic state, with the net spin free. The atoms were held in that search, so it can miss a state that is lower only once they have moved. For the states that count it found none more than 0.03 eV lower.", "With r²SCAN+rVV10, VASP also relaxed the states that are stable or nearly so in a larger supercell, of 96 atoms whose images lie 15.0 Å apart, and corrected them likewise. That changed their energies by −0.02 eV at +2, −0.14 eV at +1 and +0.04 eV at 0. In that cell they and the perfect crystal were last relaxed with four k-points in place of one, which by itself changed their energies by up to 0.01 eV, except that a state with a trapped or a widely spread carrier kept one, and takes that change from a state without it. HSE06 wasn't run in that cell, and its energies at those charges are given the same changes. Any other charge takes the change of the nearest one that was repeated.", "As the Fermi level rises through the gap, the defect's charge goes from +2 to 0. (+2/0) lies 0.50 eV above the valence-band top and 0.60 eV below the conduction-band bottom. It takes more than one electron at once (negative U), and there the charge +1 lies 0.20 eV higher. No negative state was found to be stable in the gap.", "Counting from the valence-band top, the study from r²SCAN+rVV10's energies, in the same gap, has (+2/0) at 0.53 eV.", "At a charge of +2, it has 2 Ga at 2.79 Å, 2 Al at 2.86 Å and 6 Sb at 3.05 to 3.13 Å. At a charge of 0, it has 4 Sb at 2.67 to 2.85 Å and 1 Ga at 2.77 Å, and one Ga atom has moved 2.5 Å away from it.", "The defect's own relaxation in HSE06 gained 0.00 eV at +2, 0.00 eV at +1 and 0.00 eV at 0.", "The following capture's numbers are only for information, and aren't settled, since one of its two states isn't counted as stable. At a charge of +1 the defect can capture a hole from the valence-band top, which frees 0.70 eV. The atoms then move, by 1.9 amu^½ Å in mass-weighted distance, and give 0.07 eV to phonons, so the emission peaks at 0.63 eV. They relax too little within the cell for the phonons' energy to be told from noise, but by a classical estimate the band is 0.14 eV wide at half its height at 300 K. As it came, that energy is 20 meV, for a Huang–Rhys factor of 3.3, which is only for information. The two states' parabolas cross 1.5 eV up, which is the classical barrier to capture without light. Any error in HSE06's gap passes into these energies. This capture is at the level (+2/+1), 0.70 eV above the valence-band top and 0.39 eV below the conduction-band bottom. That isn't among the levels above, since the state at a charge of +1 misses being stable by 0.20 eV where it comes nearest. In that state, with one unpaired electron, it has 2 Ga at 2.82 Å, 2 Al at 2.86 Å and 6 Sb at 3.00 to 3.14 Å."], "on DD-RSH-CAM": ["Our DFT code then relaxed the perfect cell and three of the defect's structures in DD-RSH-CAM, on the same lattice but without dispersion forces. The perfect cell's atoms moved by up to 0.02 Å, which gained 0.02 eV, and the defect's structures were given the same moves beforehand. The valence-band top and the gap of 1.16 eV are DD-RSH-CAM's by our DFT code for the crystal's own cell, whose atoms were relaxed likewise, but on a k-mesh and with its symmetry kept. That narrowed the gap by 0.01 eV. DD-RSH-CAM's share of exact exchange falls from 100% at short range to 8% at long range, which is the inverse of the crystal's electronic permittivity, and is half way between at 0.4 Å.", "At each structure's end our DFT code searched for a lower electronic state, with the net spin free. The atoms were held in that search, so it can miss a state that is lower only once they have moved. For the states that count it found none more than 0.03 eV lower.", "With r²SCAN+rVV10, VASP also relaxed the states that are stable or nearly so in a larger supercell, of 96 atoms whose images lie 15.0 Å apart, and corrected them likewise. That changed their energies by −0.02 eV at +2, −0.14 eV at +1 and +0.04 eV at 0. In that cell they and the perfect crystal were last relaxed with four k-points in place of one, which by itself changed their energies by up to 0.01 eV, except that a state with a trapped or a widely spread carrier kept one, and takes that change from a state without it. DD-RSH-CAM wasn't run in that cell, and its energies at those charges are given the same changes. Any other charge takes the change of the nearest one that was repeated.", "As the Fermi level rises through the gap, the defect's charge goes from +2 to 0. (+2/0) lies 0.52 eV above the valence-band top and 0.64 eV below the conduction-band bottom. It takes more than one electron at once (negative U), and there the charge +1 lies 0.14 eV higher. No negative state was found to be stable in the gap.", "Counting from the valence-band top, the study from r²SCAN+rVV10's energies, in HSE06's gap of 1.1 eV, has (+2/0) at 0.53 eV. That puts (+2/0) 0.56 eV below HSE06's conduction-band bottom.", "At a charge of +2, it has 2 Ga at 2.80 Å, 2 Al at 2.85 Å and 6 Sb at 3.05 to 3.12 Å. At a charge of 0, it has 4 Sb at 2.67 to 2.84 Å and 1 Ga at 2.77 Å, and one Ga atom has moved 2.5 Å away from it.", "The defect's own relaxation in DD-RSH-CAM gained 0.00 eV at +2, 0.00 eV at +1 and 0.01 eV at 0.", "The following capture's numbers are only for information, and aren't settled, since one of its two states isn't counted as stable. At a charge of +1 the defect can capture a hole from the valence-band top, which frees 0.66 eV. The atoms then move, by 1.8 amu^½ Å in mass-weighted distance, and give 0.06 eV to phonons, so the emission peaks at 0.60 eV. Of that relaxation, 0.02 eV is the correction for the cell's size, mostly for the ions' polarisation beyond it. The motion and its forces are only those within the cell. They relax too little within the cell for the phonons' energy to be told from noise, but by a classical estimate the band is 0.14 eV wide at half its height at 300 K. As it came, that energy is 21 meV, for a Huang–Rhys factor of 3.0, which is only for information. The two states' parabolas cross 1.4 eV up, which is the classical barrier to capture without light. Any error in DD-RSH-CAM's gap passes into these energies. This capture is at the level (+2/+1), 0.66 eV above the valence-band top and 0.50 eV below the conduction-band bottom. That isn't among the levels above, since the state at a charge of +1 misses being stable by 0.14 eV where it comes nearest. In that state, with one unpaired electron, it has 2 Ga at 2.82 Å, 2 Al at 2.86 Å and 6 Sb at 3.01 to 3.13 Å."]}, "run_times": ["HSE06 single point, with a search for lower states, in our DFT code, 2 runs (48 to 49 atoms): 47 to 128 s each on 8 vCPUs (AMD EPYC).", "HSE06 relaxation, with a search for lower states, in our DFT code, 4 runs (48 to 49 atoms): 73 to 421 s each on 8 vCPUs (AMD EPYC, Intel Xeon).", "HSE06 band edges of the host in our DFT code (4 atoms): 7 s on 16 vCPUs (AMD EPYC).", "HSE06 relaxation of the host's own cell in our DFT code (4 atoms): 20 s on 8 vCPUs (Intel Xeon).", "HSE06 band edges of the host in our DFT code (4 atoms): 28 s on 8 vCPUs (Intel Xeon).", "DD-RSH-CAM single point, with a search for lower states, in our DFT code, 2 runs (48 to 49 atoms): 149 to 162 s each on 8 vCPUs (AMD EPYC, Intel Xeon).", "DD-RSH-CAM relaxation, with a search for lower states, in our DFT code, 4 runs (48 to 49 atoms): 109 to 446 s each on 8 vCPUs (AMD EPYC, Intel Xeon).", "DD-RSH-CAM band edges of the host in our DFT code (4 atoms): 7 s on 16 vCPUs (AMD EPYC).", "DD-RSH-CAM relaxation of the host's own cell in our DFT code (4 atoms): 11 s on 8 vCPUs (AMD EPYC).", "DD-RSH-CAM band edges of the host in our DFT code (4 atoms): 43 s on 8 vCPUs (Intel Xeon).", "HSE06 single point of a reference in our DFT code (2 atoms): 17 s on 8 vCPUs (AMD EPYC).", "r²SCAN+rVV10 single point, with a search for lower states, in our DFT code, 3 runs (48 to 49 atoms): 37 to 51 s each on 8 vCPUs (AMD EPYC).", "r²SCAN+rVV10 single point of a reference in our DFT code (2 atoms): 5 s on 8 vCPUs (Intel Xeon)."]}